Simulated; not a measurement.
{"formula": "CdCO3", "space_group": "R-3c", "property": "the formation energy and the cohesive energy", "method": {"name": "the RPA on formation and cohesion, starting from the crystal as relaxed in r²SCAN", "program": "VASP 6.6.1", "as_run": ["VASP calculated the energy by the RPA, with exact exchange, on r²SCAN's orbitals, for the structure that r²SCAN relaxed, and moved no atom."], "by_quantity": ["formation energy, cohesive energy: RPA"], "in_general": "Exact exchange plus correlation in the random-phase approximation (RPA), on r²SCAN's orbitals, for the relaxed crystal, its elements and most free atoms, without vibrations. It takes metals and magnets. In our tests it missed 41 measured formation enthalpies by 0.05 eV per atom on average, and r²SCAN by 0.07. Twelve light insulators' cohesive energies were 0.1 to 0.4 eV per atom below the measurements in Goldzak et al. (2022). VASP gives the exchange and correlation energies. In a second check, our DFT code repeats them for the crystal and most elements, but no free atom. Our own scripts combine and extrapolate runs with several cutoffs, k-meshes, boxes and frozen cores.", "caveats": ["In our tests the RPA bound most nonmagnetic oxides and fluorides too weakly, usually by under 0.1 eV per atom, and at worst by about 0.2.", "The error is judged from the changes with the k-mesh and from tests against a second program. The cohesive energy's error also has an allowance for the free atoms, which is largest, and partly a guess, for an open d shell. Both errors leave out the RPA's own error.", "The RPA's orbitals, r²SCAN's and not PBEsol's, were chosen here partly because they matched measured energies and volumes slightly better, in tests that may have included this crystal."]}, "notes": ["VASP calculated the energy by the RPA, with exact exchange, on r²SCAN's orbitals, for the structure that r²SCAN relaxed, and moved no atom.", "The error is judged from the changes with the k-mesh and from tests against a second program. The cohesive energy's error also has an allowance for the free atoms, which is largest, and partly a guess, for an open d shell. Both errors leave out the RPA's own error. Between two forms of one formula the elements cancel, which usually leaves an error of 0.01 to 0.025 eV per atom. The calculations went as far as 54 k-points for CdCO₃."], "structure": {"cell": {"a": 4.944, "c": 16.293}, "sites": [["Cd", "6b", 0, 0, 0], ["C", "6a", 0, 0, 0.25], ["O", "18e", 0.2601, 0, 0.25]], "relaxed_in": "r²SCAN", "starting_structure": "a measured one from the Crystallography Open Database"}, "values": {"formation_energy_by_the_RPA_in_eV_per_atom": -1.49, "cohesive_energy_by_the_RPA_in_eV_per_atom": 4.59}, "notes_on_the_results": {"notes": ["Formation energy by the RPA: −1.49 ± 0.03 eV per atom, from hcp Cd (space group P6_3/mmc), graphite (space group P6_3/mmc) and O₂ molecules, whose energies were found beforehand. Solid Cd and C are as r²SCAN+rVV10 relaxed them.", "r²SCAN itself gives a formation energy of −1.508 eV per atom. In our tests the RPA bound most nonmagnetic oxides and fluorides too weakly, usually by under 0.1 eV per atom, and at worst by about 0.2.", "Cohesive energy by the RPA: 4.59 ± 0.05 eV per atom, from free atoms, without zero-point motion. For comparison, it gives 1.01 for hcp Cd, 7.10 for graphite and 2.46 for O₂ molecules, in eV per atom.", "r²SCAN itself gives a cohesive energy of 4.95 eV per atom. On the same structure as the RPA, exact exchange alone gives 2.8 eV per atom."], "on_the_method": {"uncertainty_of_the_calculation": {"formation energy": "0.03 eV per atom", "cohesive energy": "0.05 eV per atom"}}}, "run_times": {"this_calculation": ["Choice of k-meshes: 1 s on 4 vCPUs (AMD EPYC).", "VASP, r²SCAN ground state, 4 runs (10 atoms): from 22 s (2×2×2 k-mesh) to 2.3 min (864 k-points) on 16 vCPUs, summing to 3.6 min.", "VASP, RPA@r²SCAN total energy with its ground state (10 atoms, 2×2×2 k-mesh, 540 eV cutoff, all bands, 360 eV response cutoff): 21 min on 32 vCPUs (AMD EPYC).", "VASP, RPA@r²SCAN total energy at reduced cutoffs with its ground state, 2 runs (10 atoms, 400 eV cutoff, bands to 220 eV, 150 eV response cutoff): 4.0 min (2×2×2 k-mesh) and 7.7 min (3×3×3 k-mesh) on 16 vCPUs.", "VASP, RPA@r²SCAN total energy at reduced cutoffs with its ground state (10 atoms, 54 k-points, 400 eV cutoff, bands to 220 eV, 150 eV response cutoff): 16 min on 32 vCPUs (AMD EPYC).", "Together these used 24 vCPU-hours."]}}